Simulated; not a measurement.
{"formula": "CaZn2WN4", "space_group": "Pmn2_1", "property": "spin–orbit splittings at the band edges", "method": {"name": "r²SCAN with spin–orbit coupling", "program": "dft", "known_error": "In our tests on 11 semiconductors with no atom heavier than tellurium, r²SCAN's split-off energies were typically 5% under the measured ones (in Carrier and Wei, arXiv:cond-mat/0403409), while its gaps are usually too narrow, and its spin splittings have had only one test against measurement (Sakano et al., arXiv:1205.3005)."}, "notes": ["The bands, and so the gap, were made self-consistent with spin–orbit coupling, with no atom moved.", "Coordinates of k are in the reciprocal axes of the conventional cell.", "The remaining notes are on the crystal's structure and ground state.", "The gap in r²SCAN is typically 20 to 30% too narrow, by our tests."], "structure": {"cell": {"a": 7.142, "b": 5.632, "c": 5.36}, "sites": [["Ca", "2a", 0, 0.1861, 0], ["Zn", "4b", 0.2472, 0.3262, 0.4836], ["W", "2a", 0, 0.8096, 0.4788], ["N", "2a", 0, 0.1388, 0.5475], ["N", "2a", 0, 0.7783, 0.1318], ["N", "4b", 0.2107, 0.6621, 0.6099]], "relaxed_in": "r²SCAN", "starting_structure": "a calculated one from the Alexandria database"}, "values": {"r²SCAN_gap_without_the_coupling_eV": 2.7, "r²SCAN_gap_with_the_coupling_eV": 2.7, "valence_top_at": "zone-boundary point k = (0, 0.5, 0)", "conduction_bottom_at": "Γ", "valence_spin_splitting_meV": 0, "valence_spin_splitting_coefficient_α_eV_Å": "under 0.05", "conduction_spin_splitting_meV": 0, "conduction_spin_splitting_coefficient_α_eV_Å": 0.06}, "ground_state": {"method": "r²SCAN", "program": "dft", "energy_above_hull_meV_per_atom": 4, "magnetic_order": "none"}, "notes_on_the_results": {"notes": ["Without the coupling, neither edge is a threefold level that lies clear of the other bands, so no split-off energy is given.", "Spins at the valence edge: the band's two branches lie within 1 meV of each other. Near the zone-boundary point k = (0, 0.5, 0) they have no splitting that is linear in k, or one with a coefficient under 0.05 eV Å. The fit gives about 0.007, which is too small to be resolved here.", "Spins at the conduction edge: the band's two branches lie within 1 meV of each other. Near Γ they part by 2αk, with a linear coefficient α of 0.06 eV Å along [1 0 0], under 0.05 along [0 1 0], and next to nothing at right angles to both. The spins turn the opposite way to k as k goes round the point, in Dresselhaus's pattern. Their component along any one axis makes up at most 60% of their squared length, with each direction of k weighted by its splitting squared. Rashba's pattern makes up 1% of the spins' squared length, with the same weights."]}, "run_times": {"this_property": ["r²SCAN+SOC single point with band energies (16 atoms, 48 k-points, with a search for the band edges over many further k-points): 54 s on 16 vCPUs (AMD EPYC)."]}}